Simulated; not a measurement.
{"formula": "La3Rh4Ge2", "space_group": "C2/m", "property": "electric field gradients and quadrupole couplings", "method": {"name": "r²SCAN", "program": "dft", "known_error": "In our tests on 74 crystals, 83 quadrupole couplings of various elements lay typically 10% from the measured ones, and within 25% four times in five, though small ones can be far off."}, "notes": ["The gradients are for atoms at rest. Vzz is the tensor's principal value of largest size. A coupling is the size of eQVzz/h, for the isotope's tabulated quadrupole moment Q (Stone, IAEA, INDC(NDS)-0833, 2021). A site's number counts its element's sites in the structure's order."], "caution": "Some of these results are doubtful; see the notes after them.", "values": {"sites": {"La1": {"Vzz_1e21_V_per_m2": 7.38, "asymmetry": 0.86, "Vzz_axis": "at 68° to its shortest bond (to Rh)", "isotope": "139La", "quadrupole_coupling_size_MHz": 36.7, "highest_NQR_line_MHz": 7.25}, "La2": {"Vzz_1e21_V_per_m2": -9.13, "asymmetry": 0.55, "Vzz_axis": "along its bonds to Ge and Rh", "isotope": "139La", "quadrupole_coupling_size_MHz": 45.5, "highest_NQR_line_MHz": 9.44}, "Rh1": {"Vzz_1e21_V_per_m2": 9.38, "asymmetry": 0.29}, "Rh2": {"Vzz_1e21_V_per_m2": 8.27, "asymmetry": 0.99}, "Ge": {"Vzz_1e21_V_per_m2": 6.05, "asymmetry": 0.16, "isotope": "73Ge", "quadrupole_coupling_size_MHz": 28.7, "highest_NQR_line_MHz": 4.77}}}, "structure": {"cell": {"a": 11.164, "b": 4.222, "c": 8.885, "beta": 111.36}, "sites": [["La", "2a", 0, 0, 0], ["La", "4i", 0.3651, 0, 0.3078], ["Rh", "4i", 0.1538, 0, 0.4405], ["Rh", "4i", 0.2836, 0, 0.9314], ["Ge", "4i", 0.3543, 0, 0.6975]], "relaxed_in": "r²SCAN", "starting_structure": "a calculated one from the Alexandria database"}, "ground_state": {"method": "r²SCAN", "program": "dft", "energy_above_hull_meV_per_atom": 68, "magnetic_order": "none"}, "notes_on_the_results": {"notes": ["At Rh1, Rh2 and Ge, a coarser mesh of k-points may change the gradient by up to a quarter, or by 0.04 × 10²¹ V/m² where it is small.", "Where the asymmetry is near 1, Vzz's sign and axis say little."]}, "run_times": {"this_property": ["r²SCAN single point with electric field gradients, 2 runs (9 atoms): 26 s (972 k-points) and 42 s (2,100 k-points) on 16 vCPUs (AMD EPYC)."]}}